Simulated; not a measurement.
{"what": "the As 3d XPS line at a defect", "defect": "one of the stack's own As–As bonds", "passivant": "H", "place": "1.2 Å into the In₀.₅Ga₀.₅As from interface 1, the upper As-terminated (001) face of In₀.₅Ga₀.₅As under Al₂O₃", "stack": "Al₂O₃ on As-terminated In₀.₅Ga₀.₅As(001)", "model": "The clean cell has 247 atoms and is 11.8 × 11.7 Å in the plane. It repeats 20 Å of In₀.₅Ga₀.₅As and 12 Å of amorphous Al₂O₃, with no vacuum. The cell is a periodic stack of 20 Å of In₀.₅Ga₀.₅As(001), at its own r²SCAN lattice in the plane, and 12 Å of amorphous Al₂O₃, of about 3.2 g/cm³. The alloy is ordered, with In and Ga in alternate planes that are normal to the interface. The channel's two faces have 13 As–Al and 4 As–H bonds, and 4 As–As between their own atoms. The film has just enough oxygen to close every shell. The learned potentials NEP89 and PET-MAD melted the film and cooled it over about 110 ps, with restraints that kept the faces' chosen bonds, the layers and a small dipole, and kept it from crystallising. It was chosen from several such quenches for a clean gap and a weak field in the channel, in r²SCAN. r²SCAN made and undid 12 defects in it, to let it settle, and relaxed its atoms and its period. A real interface has many local structures, and this is only one model. Its faces' As was allowed to bond to the film's metal but not to O, which sets a large dipole. Seven As atoms there are threefold. In HSE06 the film's bands, and probably its defects' levels with them, lie 1.7 eV lower against the channel than on a cation-terminated (001) face, and the barrier for electrons is 1.1 eV in place of 2.8. Measured barriers are nearer the latter.", "method": "XPS binding energies by ΔSCF in VASP 6.6.1, with plane waves to 420 eV and PAW potentials, in the screened hybrid HSE06, the meta-GGA r²SCAN and the GGA PBEsol, each self-consistent. A binding energy is the total energy with one core electron taken from one atom, less the ground state's, with the atoms held. The valence electrons relax about the hole. The hole is spherical and has no spin, and the other core electrons are frozen, so there are no multiplets, spin–orbit splittings, satellites or widths. The structures were relaxed beforehand in our DFT code's HSE06. The runs have the one k-point (¼, ¼, ¼). The electron leaves the cell, and the hole's periodic images are removed by this study's own solution of Komsa and Pasquarello's model, with the layers' calculated optical permittivities. That leaves a lone hole at its nearest interface, with the thick layer on each side going on for ever, and with any layer of under 8.5 Å between them as it is. No layer has free carriers. The defect has the lowest form that a search found near its site, from starts that were built by rule or proposed by learned potentials. It's named as it was built, and its bonds show what it became. Only a few of the added and near atoms have a hole. Most near ones were picked for a bond to an added atom or for the largest change of their potential in our DFT code, so they aren't typical. Each charge has the spin that a search for lower electronic states found in our DFT code, and keeps it with the hole. Of the charges that stayed at the defect, those given are up to three that HSE06 has lowest as the Fermi level crosses the gap of In₀.₅Ga₀.₅As, with the one at its top, and the neutral one of a bare O vacancy. None under −4 was tried, and those over +4 only for some impurities and added protons. The defect's own images are removed by that model too, with static permittivities, and its cell is lined up with the clean stack at the far atoms. The PAW files are Al_GW, As_GW, Ga_d, H, In_d and O. VASP's warning from BRMIX comes once, as a charged cell's run starts from neutral atoms' densities, and is harmless there. Where mixing didn't settle, a run went on by direct minimisation, and any error from FEXCP is that first try's.", "known_errors": "Against measurements, this study's HSE06 values (r²SCAN's at metals) were off on average by 0.32 eV (28.4%) in 55 shifts of atoms at interfaces or defects (with the right sign in 50 of the 51 of 0.3 eV or more), 0.33 eV (12.1%) in 16 shifts between layers (with the right sign in 16 of the 16 of 0.3 eV or more) and 0.42 eV (42% of a typical shift of 1 eV) in 38 lines counted from another element's or from a metal's Fermi level. Our marks are 25% with nine right signs in ten for each of the first two groups, and 0.5 eV for the third. By those, the first misses. Without GeO₂'s values, whose miss led us to change Ge's PAW file, the first group was 0.29 eV (26.6%) off, and the first misses. 49 more measured values have no calculated one. A measured peak's assignment to a bonding is itself often inferred, and some were measured on another shell, as Ga's and Ge's 3d. Of the shifts in the first two groups, As's 2 were 0.53 eV (54%) off. As a test of the frozen core, HSE06's shifts between gas molecules were set against all-electron ΔSCF in PySCF: As 3d was, in one shift, 0.16 eV (4%) too large. In r²SCAN, a cell of twice the area moved six shifts in three clean stacks by up to 0.04 eV (4% of a shift of 1 eV), and a 4 × 4 mesh of k-points by up to 0.01. A shift between two layers includes this model's interface dipole. Its error can only be judged from the band offsets, which have the functional's own error too. In our DFT code's HSE06 its barrier for holes from In₀.₅Ga₀.₅As into amorphous Al₂O₃, as a mean over its interfaces, is 1.17 eV (44%) over one laboratory's measurement. Over this study's defects the size checks average 0.02, 0.03 and 0.07 eV at charges 0, ±1 and ±2 (about 9, 3 and 6% of the initial-state changes), though far-reaching forms have none. At ±3 and ±4, where few have one, the correction for the defect's images averages 0.4 eV (25%). No higher charge has one, so those are the least sure. ", "conventions": "A shift is positive where the binding energy is higher, and counts from a layer's mean line in the clean stack: As 3d from that of the In₀.₅Ga₀.₅As. A mean line is that of the layer's regular inner atoms, with their mean initial state and the mean screening of up to three of them. A shift's initial-state part is that of the core's Kohn–Sham level in the ground state, and its final-state part is the rest, which comes from how the hole is screened. Each binding energy is calculated as a difference from the same line in a gas. A shift uses no measured value. The valence edge of In₀.₅Ga₀.₅As is its bulk's, at the layer's middle in the clean stack, in each functional's own bands, and a crystal's includes spin–orbit coupling. Its distance from this cell's last filled level is our DFT code's, with r²SCAN's for PBEsol. A measurement from the Fermi level is higher by that level's height over the edge. An IAO charge is an atom's charge in our DFT code's intrinsic atomic orbitals, in HSE06, without the hole. Atoms keep their numbers in the clean stack. A depth counts from the plane that divides two layers, which an interface's own atoms can lie on either side of. Interface 1 is the upper As-terminated (001) face of In₀.₅Ga₀.₅As under Al₂O₃. Interface 2 is the lower As-terminated (001) face of In₀.₅Ga₀.₅As under Al₂O₃. Added atoms follow the last. A change is an atom's binding energy with the defect, less its own in the clean stack. Places in Å count from the defect's centre, with z across the layers.", "mean_lines_of_the_clean_stack": [{"line": "As 3d", "layer": "In₀.₅Ga₀.₅As", "inner_atoms": 40, "of_which_a_hole_counts_in_the_mean": 1, "shift_eV": "the zero", "As 3d binding energy from the valence edge of In₀.₅Ga₀.₅As, less that of gaseous AsH₃ from the vacuum, eV": {"HSE06": -8.48, "r²SCAN": -8.38, "PBEsol": -8.05}, "standard_deviation_of_their_initial_state_shifts_in_PBEsol_eV": 0.08, "slope_of_the_layer's_initial_state_shifts_along_z_in_PBEsol_eV_per_nm": 0.02, "part of the line that is screening by the other layers, in the continuum model, eV": 0.02}], "the_same_atoms_in_the_clean_stack": [{"atom": "As103", "place": "1.3 Å into the In₀.₅Ga₀.₅As from interface 1", "bonds_angstrom": {"Al171": 2.424, "As100": 2.523, "Ga96": 2.638, "In95": 2.66}, "iao_charge": -0.18, "As 3d shift, eV": {"HSE06": 0.08, "r²SCAN": 0.07, "PBEsol": 0.03}, "parts_of_PBEsol's_shift_eV": {"initial_state": -0.04, "final_state": 0.07}}, {"atom": "As100", "place": "1.0 Å into the In₀.₅Ga₀.₅As from interface 1", "bonds_angstrom": {"As103": 2.523, "Ga92": 2.53, "In93": 2.626}, "bond_angles_degrees": [97, 97, 106], "iao_charge": -0.14, "As 3d shift, eV": {"HSE06": 0.29, "r²SCAN": 0.27, "PBEsol": 0.22}, "parts_of_PBEsol's_shift_eV": {"initial_state": 0.22, "final_state": 0.0}}, {"atom": "As97", "place": "1.1 Å into the In₀.₅Ga₀.₅As from interface 1", "bonds_angstrom": {"Al113": 2.412, "Ga90": 2.473, "In89": 2.631}, "bond_angles_degrees": [102, 107, 116], "iao_charge": -0.35, "As 3d shift, eV": {"HSE06": -0.61, "r²SCAN": -0.61, "PBEsol": -0.55}, "parts_of_PBEsol's_shift_eV": {"initial_state": -0.59, "final_state": 0.04}}], "with_the_defect": [{"charge": "+1", "net_spin_moment_mu_B": 0, "Fermi levels at which our DFT code's HSE06 has it lowest of the charges that stayed at the defect, in eV over the valence edge of In₀.₅Ga₀.₅As where that layer comes nearest, in a gap of 0.52 eV": [0.0, 0.52], "place": "1.4 Å into the In₀.₅Ga₀.₅As from interface 1", "new_bonds_angstrom": {"As97–As100": 2.49, "As103–H248": 1.51}, "broken_bonds_angstrom": {"As100–As103": 4.18, "Al184–O214": 2.63}, "atoms_with_a_hole": [{"atom": "As103", "which": "bonded to the added H", "place": "1.4 Å into the In₀.₅Ga₀.₅As from interface 1", "bonds_angstrom": {"H248": 1.513, "Al171": 2.444, "Ga96": 2.53, "In95": 2.654}, "iao_charge": -0.12, "As 3d shift, eV": {"HSE06": 0.6, "r²SCAN": 0.59, "PBEsol": 0.46}, "parts_of_PBEsol's_shift_eV": {"initial_state": 0.11, "final_state": 0.35}, "change_eV": {"HSE06": 0.52, "r²SCAN": 0.53, "PBEsol": 0.43}, "parts_of_PBEsol's_change_eV": {"initial_state": 0.15, "final_state": 0.28}}, {"atom": "As100", "which": "2.3 Å from the defect's centre", "place": "1.0 Å into the In₀.₅Ga₀.₅As from interface 1", "bonds_angstrom": {"Ga92": 2.469, "As97": 2.486, "In93": 2.655}, "bond_angles_degrees": [97, 97, 99], "iao_charge": -0.14, "As 3d shift, eV": {"HSE06": 0.41, "r²SCAN": 0.4, "PBEsol": 0.32}, "parts_of_PBEsol's_shift_eV": {"initial_state": 0.3, "final_state": 0.02}, "change_eV": {"HSE06": 0.13, "r²SCAN": 0.14, "PBEsol": 0.11}, "parts_of_PBEsol's_change_eV": {"initial_state": 0.08, "final_state": 0.03}}, {"atom": "As97", "which": "4.8 Å from the defect's centre", "place": "1.1 Å into the In₀.₅Ga₀.₅As from interface 1", "bonds_angstrom": {"Al113": 2.442, "As100": 2.486, "Ga90": 2.593, "In89": 2.704}, "iao_charge": -0.14, "As 3d shift, eV": {"HSE06": 0.51, "r²SCAN": 0.49, "PBEsol": 0.41}, "parts_of_PBEsol's_shift_eV": {"initial_state": 0.32, "final_state": 0.09}, "change_eV": {"HSE06": 1.12, "r²SCAN": 1.1, "PBEsol": 0.95}, "parts_of_PBEsol's_change_eV": {"initial_state": 0.91, "final_state": 0.04}}], "near_atoms_angstrom": {"H248": [0.41, -0.16, -0.37], "As103": [1.39, -1.26, -0.01], "As100": [-1.8, 1.42, 0.38], "In93": [0.09, 2.56, -1.11], "Al171": [1.47, -1.13, 2.43], "O145": [1.45, 0.67, 2.63], "Ga92": [-2.82, -0.04, -1.33], "As87": [1.89, 1.22, -2.53], "As84": [-1.49, -1.8, -2.5], "In95": [0.04, -3.32, -0.99], "Ga96": [3.39, -0.33, -1.24], "Al117": [0.24, 1.88, 3.27], "O151": [-0.02, -1.44, 3.58], "In79": [0.24, -0.35, -3.92], "O246": [1.43, -3.08, 2.37], "O201": [-0.88, 3.11, 2.89], "O191": [3.31, -1.49, 2.93], "H105": [-4.37, -1.27, 1.38], "As97": [-3.45, 3.27, 0.23], "Al114": [3.18, -3.27, 2.51], "Al113": [-3.86, 3.79, 2.58]}, "PBEsol's initial-state changes of the near atoms' lines, with no hole, eV": {"As103 3d": 0.15, "As100 3d": 0.08, "In93 3d": 0.2, "Al171 2p": 0.38, "O145 1s": 0.44, "Ga92 2p": 0.05, "As87 3d": 0.29, "As84 3d": 0.27, "In95 3d": 0.19, "Ga96 2p": 0.15, "Al117 2p": 0.17, "O151 1s": 0.27, "In79 3d": 0.16, "O246 1s": 0.15, "O201 1s": 0.22, "O191 1s": 0.2, "As97 3d": 0.91, "Al114 2p": 0.16, "Al113 2p": 0.27}}], "agreement_of_the_functionals_on_the_changes": {"margin": 0.1, "all methods": {"on_each_atom's_sign": {"agree": 3, "disagree": 0}, "on_each_pair's_order": {"agree": 3, "disagree": 0}}, "r²SCAN against HSE06": {"on_each_atom's_sign": {"agree": 3, "disagree": 0}, "on_each_pair's_order": {"agree": 3, "disagree": 0}, "mean_difference": 0.0, "mean_absolute_difference_as_percent_of_the_mean_size": 2.3, "mean_absolute_difference_in_changes_between_atoms_as_percent_of_their_mean_size": 3.0}, "PBEsol against HSE06": {"on_each_atom's_sign": {"agree": 3, "disagree": 0}, "on_each_pair's_order": {"agree": 3, "disagree": 0}, "mean_difference": -0.0933, "mean_absolute_difference_as_percent_of_the_mean_size": 15.8, "mean_absolute_difference_in_changes_between_atoms_as_percent_of_their_mean_size": 15.2}}, "median minutes for one hole on 32 CPUs, with each functional starting from the last one's orbitals": {"PBEsol": 6.2, "r²SCAN": 6.9, "HSE06": 35.5}, "run_times": ["single points of the ground state in VASP, in PBEsol, then r²SCAN, then HSE06, 2 runs (247 to 248 atoms): 3,778 to 4,898 s each on 32 vCPUs (AMD EPYC).", "single points with a core hole in VASP, in PBEsol, then r²SCAN, then HSE06, 7 runs (247 to 248 atoms): 2,682 to 4,292 s each on 32 vCPUs (AMD EPYC, Intel Xeon)."]}